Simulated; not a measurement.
{"title": "On bare bixbyite In₂O₃(111), one In atom takes 3 OCH₃", "sort": "removal by an acid", "process": "A model of a step in thermal atomic layer etching. Materials and reagents are varied systematically, so this pair needn't be a known or workable etch.", "surface": "bare bixbyite In₂O₃(111). The reacting atom is one of the top In atoms, chosen for its low coordination. It starts with 5 O as neighbours.", "notation": "Each energy is that of its equation's right side less the left, so it's negative where energy is released. What isn't in square brackets is a gas.", "series": [{"series": "On oxides, a metal atom takes 3 OCH₃", "what_changes": "the surface", "here": "bare bixbyite In₂O₃(111)"}, {"series": "On the (111) face of a bixbyite oxide, a metal atom takes 3 OCH₃", "what_changes": "the compound", "here": "In₂O₃"}, {"series": "On bare bixbyite In₂O₃(111), one In atom takes 3 of an anionic ligand", "what_changes": "the ligand", "here": "OCH₃"}, {"series": "On bare bixbyite In₂O₃(111), one In atom takes one OCH₃ after another", "what_changes": "their number", "here": 3}, {"series": "On oxides, a metal atom takes as many OCH₃ as its valence", "what_changes": "the surface", "here": "bare bixbyite In₂O₃(111)"}], "method": {"slab": "The slab was cut from the bulk crystal, with 3 trilayers, of which the lowest is held. Its back is bare and relaxed. For this record DFT relaxed all but the 40 held atoms of the slab's 120 (In₄₈O₇₂), in a periodic cell of 14.32 by 14.32 Å at 120° (1.78 nm²) that is 27.5 Å high.", "dft": "Plane-wave PAW DFT in our DFT code, with a cutoff of 570 eV (around which the plane waves fade out), the Γ point alone, Gaussian smearing of 0.02 eV and a dipole correction. Each gas is one molecule in a box, at the same cutoff. Structures were converged on r²SCAN+rVV10's own forces, to 0.03 eV/Å unless a doubt says otherwise, by our optimiser, in which a learned potential only chooses the next point. Each energy is then a single point with a search for lower electronic states, magnetic ones included. The values in HSE06-D3(BJ), rev-vdW-DF2, RPBE and ωB97M-V are such single points on r²SCAN+rVV10's structures, and not those methods' own minima or saddles. RPBE has no dispersion term, so can put a state that dispersion binds, as it does a large adsorbed molecule, far too high. The values on a finer k-mesh are single points on the same structures.", "search": "Each changed surface was searched with the potential PET-MAD-S 1.6, learned from r²SCAN without spin, with D3(BJ) added, in 480 to 768 relaxations from random starts, short hot dynamics, ligands placed anew, hops of anions and hops of protons. Only forms in which every ligand is whole and bonded to the reacting atom, and no other metal atom has moved by over 1.6 Å, were counted. Those counts include a deeper search, from new starts and with more moves of anions, for the surface with 2 OCH₃ on its In atom and 2 H on its O atoms, the surface with 3 OCH₃ on its In atom and 3 H on its O atoms and the surface without its In atom and with 3 H in its place. The vacancy was also searched without the limit on moves, which gained 0.1 eV at most. More starts were then made from these states' forms and their relatives' (with other ligands, or more or fewer, on this slab or a like one), and most were first relaxed and ranked with a second learned potential. Such a start led DFT to the given form of [the surface with 2 OCH₃ on its In atom and 2 H on its O atoms] and [the surface with 3 OCH₃ on its In atom and 3 H on its O atoms]. This record's counts and times leave out that ranking, and the starts that weren't kept. Molecules' shapes and spins were searched with the learned potential OrbMol-v2. DFT relaxed the lowest one or few of each, and its own lowest is given. A lower form may exist.", "crystal": "The bulk crystal is In₂O₃ in the space group Ia-3, relaxed in r²SCAN+rVV10, with a 3×3×3 mesh of k-points."}, "known_errors": ["This sort missed our check against whether acetylacetone etches oxide powders continuously, a little or not at all, which tests only an order. Over 9 cases, the energy of an atom's whole removal from one flat face in r²SCAN+rVV10 put 7 of 20 like pairs (35%) in the measured order, where the mark was 75% and chance gives 50%. So these energies alone don't tell which oxides an acid etches. No other acid was tested. Split afterwards, 4 of 6 pairs of one valence were right, but only 3 of the other 14. The likely reason is that these energies lack the entropy of the gas that is used up, and so favour a metal that takes more ligands.", "A search with twice the effort and another seed led DFT to a form of one of the changed surfaces over 0.1 eV lower in 11 of 46 repeated cases (by up to 1.33 eV). Those repeats were made without any deeper search. On halides, slabs with 1.5 to 2.1 times the atoms changed 12 cases' energies by 0.076 eV on average (2.1% of their mean size), and by at most 0.22. VASP, on the same structures and where it found the same total moments, changed 26 cases' energies by 0.035 eV on average (1.3% of their mean size), and by at most 0.18. A finer k-mesh changed 24 cases' energies by 0.007 eV on average (0.2% of their mean size), and by at most 0.08.", "With two or more ligands on the atom, one search alone can miss a far lower form. ", "Molecules and crystals passed our check of the changes between like cases, against measured or tabulated enthalpies, which include the vibrations that these energies lack. r²SCAN+rVV10's mean errors, with their shares of the enthalpies' mean size, were 0.17 eV (5%) for 19 sublimations of halides, 0.10 eV (9%) for 13 gaseous dimers and adducts, 0.31 eV (33%) for 9 gas reactions that each exchange two to four F for Cl (half of it from InF₃ alone) and 0.33 eV (35%) for 4 reactions that form gaseous acetylacetonates. In the first two groups its values mostly lie above the enthalpies. On r²SCAN+rVV10's structures the four shares were 4, 8, 50 and 52% in HSE06-D3(BJ); 11, 10, 39 and 46% in rev-vdW-DF2; 43, 42, 41 and 53% in RPBE; 4, 5, 35 and 24% in ωB97M-V.", "Energies are electronic ones, extrapolated to no smearing, with no zero-point, thermal or entropy terms and no spin–orbit coupling. They hold for this slab and coverage, and the slab's size wasn't varied for this case.", "These are differences between minima. No barrier was calculated, nor any decomposition of the ligands, and each gas is the one written molecule, though some would condense or form larger ones."], "values": [{"quantity": "energy to take up the last ligand from its acid", "definition": "[the surface with 2 OCH₃ on its In atom and 2 H on its O atoms] + CH₃OH → [the surface with 3 OCH₃ on its In atom and 3 H on its O atoms]", "eV": {"r²SCAN+rVV10": -0.96, "HSE06-D3(BJ)": -0.83, "rev-vdW-DF2": -0.55, "RPBE": 0.39, "ωB97M-V": -0.96, "r²SCAN+rVV10 on a finer k-mesh": -0.95}, "agreement": "The 4 methods with dispersion agree on the sign, and span 0.41 eV, or 43% of r²SCAN+rVV10's value. RPBE, without dispersion, has the opposite sign to r²SCAN+rVV10."}, {"quantity": "energy for the atom to leave with its ligands", "definition": "[the surface with 3 OCH₃ on its In atom and 3 H on its O atoms] → [the surface without its In atom and with 3 H in its place] + In(OCH₃)₃", "eV": {"r²SCAN+rVV10": 5.25, "HSE06-D3(BJ)": 4.84, "rev-vdW-DF2": 4.21, "RPBE": 1.9, "ωB97M-V": 5.33, "r²SCAN+rVV10 on a finer k-mesh": 5.25}, "agreement": "RPBE, without dispersion, has the same sign as r²SCAN+rVV10."}, {"quantity": "energy of the whole removal from this site", "definition": "[the starting surface] + 3 CH₃OH → [the surface without its In atom and with 3 H in its place] + In(OCH₃)₃", "eV": {"r²SCAN+rVV10": 1.63, "HSE06-D3(BJ)": 1.67, "rev-vdW-DF2": 1.43, "RPBE": 1.31, "ωB97M-V": 1.69, "r²SCAN+rVV10 on a finer k-mesh": 1.65}, "agreement": "The 4 methods with dispersion agree on the sign, and span 0.26 eV, or 16% of r²SCAN+rVV10's value. RPBE, without dispersion, has the same sign as r²SCAN+rVV10."}, {"quantity": "energy of the whole removal from the bulk crystal", "definition": "[one In atom's share of the bulk crystal] + 3 CH₃OH → In(OCH₃)₃ + 1.5 H₂O", "eV": {"r²SCAN+rVV10": 2.87, "HSE06-D3(BJ)": 2.81, "rev-vdW-DF2": 2.35, "RPBE": 1.62, "ωB97M-V": 2.87}, "agreement": "The 4 methods with dispersion agree on the sign, and span 0.52 eV, or 18% of r²SCAN+rVV10's value. RPBE, without dispersion, has the same sign as r²SCAN+rVV10."}, {"quantity": "dimerisation energy of the product", "definition": "2 In(OCH₃)₃ → (In(OCH₃)₃)₂", "eV": {"r²SCAN+rVV10": -2.41, "HSE06-D3(BJ)": -2.26, "rev-vdW-DF2": -1.99, "RPBE": -1.35, "ωB97M-V": -2.43, "r²SCAN+rVV10 on a finer k-mesh": -2.41}, "agreement": "The 4 methods with dispersion agree on the sign, and span 0.44 eV, or 18% of r²SCAN+rVV10's value. RPBE, without dispersion, has the same sign as r²SCAN+rVV10."}], "notes": ["In the search for the surface with 2 OCH₃ on its In atom and 2 H on its O atoms, the learned potential met a form 0.54 eV below the given one, in which a ligand was no longer bonded to the reacting atom, and which DFT didn't calculate. That form was passed over, so the state may be metastable.", "With 2 OCH₃, 2 of the surface's own O have changed site. That state's energy includes this, on which the methods can differ much.", "In the search for the surface with 3 OCH₃ on its In atom and 3 H on its O atoms, the learned potential met a form 0.24 eV below the given one, in which a ligand was no longer bonded to the reacting atom, and which DFT didn't calculate. That form was passed over, so the state may be metastable.", "With 3 OCH₃, 3 of the surface's own O have changed site. That state's energy includes this, on which the methods can differ much."], "states": {"about": "All of these are r²SCAN+rVV10's, unless a key names another method. An atom's number is its place in the cell, and a bonded neighbour is any atom within about 1.3 times the sum of the covalent radii. A slab's gap and edges are those of the whole thin slab at its k-points, surface states and underside included, so they aren't the material's own. Where a molecule has no bound empty level, its LUMO is a state of its box. The dipole is the whole cell's, and is positive where its positive end is on top. Numbers differ from state to state. Positions are those of the reacting atom, its ligands and their bonded neighbours, or of the atoms around a vacancy, with the vacuum along +z.", "each": [{"state": "the starting surface", "formula": "In₄₈O₇₂", "bonded_neighbours_Å": {"In107": "O116 2.10, O78 2.13, O109 2.13, O110 2.15, O89 2.30"}, "bonds_that_tie_it_to_the_surface_Å": {"In107": [2.1, 2.13, 2.13, 2.15, 2.3]}, "bader_charges_e": {"In107": 1.91}, "gap_eV": {"r²SCAN+rVV10": 1.42, "HSE06-D3(BJ)": 2.39}, "band_edges_from_the_vacuum_eV": {"r²SCAN+rVV10": {"highest_filled": -6.51, "lowest_empty": -5.09}, "HSE06-D3(BJ)": {"highest_filled": -7.19, "lowest_empty": -4.8}}, "dipole_e_Å": 0.0}, {"state": "the surface with 2 OCH₃ on its In atom and 2 H on its O atoms", "formula": "In₄₈C₂H₈O₇₄", "other_starts_relaxed_by_dft_lie_higher_by_eV": [0.12, 0.12, 0.36, 1.37], "bonded_neighbours_Å": {"In107": "O78 2.07, O109 2.09, O89 2.17, O128 2.20, O123 2.23", "H121": "O116 0.96", "H122": "O110 0.96"}, "bonds_that_tie_it_to_the_surface_Å": {"In107": [2.07, 2.09, 2.17]}, "ligands'_bonds_to_metal_atoms_Å": ["OCH₃: O123–In102 2.45, O123–In104 2.33, O123–In107 2.23", "OCH₃: O128–In93 2.39, O128–In105 2.37, O128–In107 2.20"], "rise_from_its_starting_place_Å": -0.1, "bader_charges_e": {"In107": 1.91, "O123": -1.19, "O128": -1.2, "sum over the ligands": -1.32}, "gap_eV": {"r²SCAN+rVV10": 1.41, "HSE06-D3(BJ)": 2.39}, "dipole_e_Å": 0.6}, {"state": "the surface with 3 OCH₃ on its In atom and 3 H on its O atoms", "formula": "In₄₈C₃H₁₂O₇₅", "other_starts_relaxed_by_dft_lie_higher_by_eV": [0.11, 0.18, 0.72, 0.72], "bonded_neighbours_Å": {"In107": "O110 2.08, O78 2.13, O89 2.22, O124 2.25, O129 2.26, O134 2.32", "H121": "O116 0.96", "H122": "O109 0.96", "H123": "O118 0.96"}, "bonds_that_tie_it_to_the_surface_Å": {"In107": [2.08, 2.13, 2.22]}, "ligands'_bonds_to_metal_atoms_Å": ["OCH₃: O124–In102 2.12, O124–In107 2.25", "OCH₃: O129–In99 2.16, O129–In107 2.26", "OCH₃: O134–In93 2.38, O134–In105 2.29, O134–In107 2.32"], "rise_from_its_starting_place_Å": 0.03, "bader_charges_e": {"In107": 1.98, "O124": -1.22, "O129": -1.21, "O134": -1.19, "sum over the ligands": -2.04}, "gap_eV": {"r²SCAN+rVV10": 1.48, "HSE06-D3(BJ)": 2.47}, "band_edges_from_the_vacuum_eV": {"r²SCAN+rVV10": {"highest_filled": -5.6, "lowest_empty": -4.12}, "HSE06-D3(BJ)": {"highest_filled": -6.3, "lowest_empty": -3.83}}, "dipole_e_Å": 0.9}, {"state": "CH₃OH", "formula": "CH₄O", "bonded_neighbours_Å": {"H1": "O2 0.96"}, "bader_charges_e": {"H1": 0.56, "O2": -1.11}}, {"state": "the surface without its In atom and with 3 H in its place", "formula": "In₄₇H₃O₇₂", "other_starts_relaxed_by_dft_lie_higher_by_eV": [0.07, 0.17], "bonded_neighbours_Å": {"H120": "O108 1.00", "H121": "O109 0.97", "H122": "O115 0.96", "O108": "H120 1.00, In106 2.19, In99 2.20", "O78": "In60 2.15, In55 2.18, In63 2.21", "O89": "In102 2.10, In105 2.11, In63 2.19", "O109": "H121 0.97, In104 2.14, In102 2.18", "O115": "H122 0.96, In93 2.16, In105 2.16"}, "gap_eV": {"r²SCAN+rVV10": 1.46, "HSE06-D3(BJ)": 2.44}, "dipole_e_Å": 0.03}, {"state": "In(OCH₃)₃", "formula": "InC₃H₉O₃", "bonded_neighbours_Å": {"In1": "O12 1.98, O2 1.98, O7 1.98"}, "bader_charges_e": {"In1": 1.79, "O2": -1.14, "O7": -1.14, "O12": -1.14}, "homo_lumo_gap_eV": {"r²SCAN+rVV10": 3.81, "HSE06-D3(BJ)": 4.96}}, {"state": "H₂O", "formula": "H₂O", "bonded_neighbours_Å": {"H1": "O2 0.96"}, "bader_charges_e": {"H1": 0.57, "O2": -1.14}}, {"state": "(In(OCH₃)₃)₂", "formula": "In₂C₆H₁₈O₆", "other_starts_relaxed_by_dft_lie_higher_by_eV": [0.07], "bonded_neighbours_Å": {"In1": "O2 1.98, O7 1.99, O28 2.12, O12 2.14", "In17": "O23 1.98, O18 1.99, O12 2.12, O28 2.14"}, "bader_charges_e": {"In1": 1.89, "In17": 1.89, "O28": -1.21}}]}, "run_times": ["r²SCAN+rVV10 relaxation in our DFT code, with the learned potential PET-MAD choosing the steps, 22 runs (120 to 138 atoms): 43 to 378 s each on 16 vCPUs (AMD EPYC, AMD EPYC 9755, Intel Xeon, Intel Xeon 6975P-C).", "r²SCAN+rVV10 single point in our DFT code, with a search for lower electronic states, 27 runs (120 to 138 atoms): 70 to 644 s each on 16 vCPUs (AMD EPYC, AMD EPYC 9755, Intel Xeon, Intel Xeon 6975P-C, Intel Xeon Platinum 8259CL).", "search for low forms with the learned potential PET-MAD and D3(BJ), 8 runs (122 to 138 atoms): 758 to 6,012 s each on 16 vCPUs (AMD EPYC, Intel Xeon).", "search for low forms with the learned potential PET-MAD and D3(BJ), 2 runs (120 to 122 atoms): 1,525 to 2,192 s each on 32 vCPUs (AMD EPYC).", "rev-vdW-DF2 single point in our DFT code, with a search for lower electronic states, 5 runs (120 to 138 atoms): 56 to 160 s each on 16 vCPUs (AMD EPYC, AMD EPYC 9755).", "RPBE single point in our DFT code, with a search for lower electronic states, 5 runs (120 to 138 atoms): 35 to 118 s each on 16 vCPUs (AMD EPYC, AMD EPYC 9755).", "HSE06-D3(BJ) single point in our DFT code, with a search for lower electronic states, 4 runs (120 to 138 atoms): 15 to 37 s each on one H100.", "ωB97M-V single point in our DFT code, with a search for lower electronic states, 2 runs (120 to 122 atoms): 31 to 50 s each on one H200.", "ωB97M-V single point in our DFT code, with a search for lower electronic states, 3 runs (122 to 138 atoms): 39 to 41 s each on one H100.", "search for a molecule's low forms with the learned potential OrbMol-v2, 4 runs (3 to 31 atoms): 8 to 159 s each on 8 vCPUs (AMD EPYC, Intel Xeon).", "r²SCAN+rVV10 relaxation of a molecule in our DFT code, with the learned potential OrbMol-v2 choosing the steps, 5 runs (3 to 32 atoms): 14 to 82 s each on 16 vCPUs (AMD EPYC, Intel Xeon).", "r²SCAN+rVV10 single point of a molecule in our DFT code, with a search for lower electronic states, 4 runs (3 to 6 atoms): 28 to 91 s each on 8 vCPUs (AMD EPYC, Intel Xeon).", "rev-vdW-DF2 single point of a molecule in our DFT code, with a search for lower electronic states, 2 runs (3 to 6 atoms): 18 to 20 s each on 8 vCPUs (AMD EPYC).", "RPBE single point of a molecule in our DFT code, with a search for lower electronic states, 2 runs (3 to 6 atoms): 11 to 15 s each on 8 vCPUs (AMD EPYC).", "HSE06-D3(BJ) single point of a molecule in our DFT code, with a search for lower electronic states, 2 runs (3 to 6 atoms): 20 to 24 s each on 8 vCPUs (AMD EPYC).", "ωB97M-V single point of a molecule in our DFT code, with a search for lower electronic states, 2 runs (3 to 6 atoms): 66 to 80 s each on 8 vCPUs (AMD EPYC).", "HSE06-D3(BJ) single point in our DFT code, with a search for lower electronic states (122 atoms): 17 s on one H200.", "r²SCAN+rVV10 single point of a molecule in our DFT code, with a search for lower electronic states, 5 runs (16 to 32 atoms): 37 to 62 s each on 16 vCPUs (AMD EPYC).", "rev-vdW-DF2 single point of a molecule in our DFT code, with a search for lower electronic states, 2 runs (16 to 32 atoms): 30 to 31 s each on 16 vCPUs (AMD EPYC).", "RPBE single point of a molecule in our DFT code, with a search for lower electronic states, 2 runs (16 to 32 atoms): 16 to 26 s each on 16 vCPUs (AMD EPYC).", "HSE06-D3(BJ) single point of a molecule in our DFT code, with a search for lower electronic states, 2 runs (16 to 32 atoms): 11 to 13 s each on one H200.", "ωB97M-V single point of a molecule in our DFT code, with a search for lower electronic states, 2 runs (16 to 32 atoms): 17 to 36 s each on one H200.", "r²SCAN+rVV10 single point of the bulk crystal in our DFT code, with a search for lower electronic states (40 atoms): 20 s on 16 vCPUs (AMD EPYC).", "rev-vdW-DF2 single point of the bulk crystal in our DFT code, with a search for lower electronic states (40 atoms): 20 s on 16 vCPUs (Intel Xeon).", "RPBE single point of the bulk crystal in our DFT code, with a search for lower electronic states (40 atoms): 14 s on 16 vCPUs (Intel Xeon).", "HSE06-D3(BJ) single point of the bulk crystal in our DFT code, with a search for lower electronic states (40 atoms): 23 s on one H100.", "ωB97M-V single point of the bulk crystal in our DFT code, with a search for lower electronic states (40 atoms): 45 s on one H200."]}